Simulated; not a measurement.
{"formula": "PbCuAsS3", "space_group": "Pmn2_1", "property": "a calculation that gave no result", "of": "the paramagnet's gap, local moments and mass enhancement, from its d electrons' repulsion", "method": {"name": "DFT+DMFT, starting from the crystal as relaxed in r²SCAN", "program": "Quantum ESPRESSO 7.5", "settings": {"double_counting": "fixed", "bands": "pbesol", "kelvin": 600, "anion_u": true}, "in_general": "Dynamical mean-field theory solves open d shells' density–density repulsion by quantum Monte Carlo, without magnetic order, spin–orbit coupling or correlations between atoms. It starts from DFT, with a fixed U lowering anions' p levels. U is from linear response (±0.5 eV), and J 70% of the atom's. Gaps are mostly within 1 eV of measurement (Fe₂O₃'s is nearly doubled), γ within about threefold. Some Mott insulators stay metallic. This calculation starts from PBEsol's bands. In our tests its gaps on r²SCAN's and PBEsol's bands differed by up to about 0.8 eV, either way. On r²SCAN's its γ was lower in 9 of 10 metals, typically by 15%, and so further below measurement in 8. On r²SCAN's bands over a third of the high-spin oxides of Mn, Fe and Co didn't settle, and so got no values. On PBEsol's, the fluoride MnF₂'s gap is 2 to 4 eV too narrow. Quantum ESPRESSO gives the bands and U. TRIQS gives the orbitals and lattice sums, and w2dynamics the Monte Carlo, which TRIQS repeats. Our own scripts run the loop, fit the self-energy, and derive gaps, masses and γ."}, "notes": ["Its times may leave out other runs that it had begun."], "structure": {"cell": {"a": 7.615, "b": 8.148, "c": 8.954}, "sites": [["Pb", "2a", 0, 0.0485, 0], ["Pb", "2a", 0, 0.419, 0.308], ["Cu", "4b", 0.239, 0.226, 0.7304], ["As", "2a", 0, -0.0002, 0.4667], ["As", "2a", 0, 0.5671, 0.8814], ["S", "2a", 0, 0.2472, 0.5828], ["S", "2a", 0, 0.7177, 0.1], ["S", "4b", 0.2249, 0.0467, 0.3039], ["S", "4b", 0.2279, 0.3953, 0.9373]], "relaxed_in": "r²SCAN", "starting_structure": "a measured one from the Crystallography Open Database"}, "notes_on_the_results": {"notes": ["In PBEsol without spin, the d shell of Cu has under 0.25 states in the nearest 1.5 eV of the filled bands or of the empty ones. That is this method's cut-off, so it finds no open shell to correlate."]}, "run_times": {"this_calculation": ["Quantum ESPRESSO, PBEsol ground state with its orbital projections (24 atoms): 1.8 min on 16 vCPUs (AMD EPYC)."]}}